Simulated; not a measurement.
{"formula": "ZnNi2WO6", "space_group": "R3", "property": "band gap", "method": {"name": "HSE06, without phonons or spin–orbit coupling, but for the values that name the coupling", "program": "dft", "known_error": "In our tests on 44 magnetic insulators of 3d metals, HSE06 missed the measured gap, mostly an edge of absorption, by 0.7 eV on average, and was usually too wide."}, "notes": ["Whether the gap is direct is judged in the zone of the magnetic cell, which is twice as large as the crystal's primitive cell and folds its bands.", "Excitations within a partly filled d shell can absorb light far below this gap.", "That is with the moments along c, and is only an estimate, since a magnet's band edges may be other states in the two methods.", "The remaining notes are on the crystal's structure and ground state.", "r²SCAN+U can choose the wrong magnetic order, or give one to a crystal that really has none."], "structure": {"cell": {"a": 5.122, "c": 13.944}, "sites": [["Zn", "3a", 0, 0, 0], ["Ni", "3a", 0, 0, 0.2232], ["Ni", "3a", 0, 0, 0.724], ["W", "3a", 0, 0, 0.522], ["O", "9b", 0.0216, 0.6843, 0.1286], ["O", "9b", 0.0441, 0.3734, 0.2879]], "relaxed_in": "r²SCAN+U (U = 2.4 eV on Ni and 3 eV on W)", "starting_structure": "a calculated one, made by putting other elements into a structure from the Materials Project or the Crystallography Open Database and relaxing it with the learned potential PET-OMat"}, "values": {"band_gap_eV": 3.73, "gap_type": "indirect", "least_direct_gap_eV": 3.81, "band_gap_with_spin_orbit_eV": 3.65, "sizes_of_the_largest_moments_within_atomic_spheres_μB": {"Ni": 1.7}}, "ground_state": {"method": "r²SCAN+U", "program": "dft", "energy_above_hull_meV_per_atom": 50, "band_gap_eV": 2.86, "band_gap_with_spin_orbit_eV": 2.79, "magnetic_order": "antiferromagnetic"}, "notes_on_the_results": {"notes": ["The gap with spin–orbit coupling is HSE06's, less the 0.08 eV that the coupling takes from the gap in r²SCAN+U on this structure."]}, "run_times": {"this_property": ["HSE06 single point with band energies (20 atoms, 32 k-points, bands at 2 k-points, spin-polarised): 77 s on 16 vCPUs (AMD EPYC)."]}}